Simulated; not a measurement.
{"formula": "Y2Ag3BiS6", "space_group": "C2/m", "property": "relaxed structure and formation energy", "method": {"name": "r²SCAN", "program": "dft", "known_error": "On compounds other than oxides and halides in our tests, it missed measured formation enthalpies by 0.06 eV per atom and volumes by 1.6% on average. Its competing phases and elements may have used any of our builds. Put on one zero, their energies agreed within 0.13 meV per atom in nine of ten, but about one magnetic run in fifty ended in another state."}, "notes": ["A learned potential took the relaxation's first steps, and DFT finished it. No distortion of lower symmetry was looked for, except any that an order of spins or orbitals brings, so the crystal may be unstable against one.", "The values with spin–orbit coupling rest on a further run, with no atom moved. All the others leave it out. In our tests on four compounds of Pb, formation energies lay 0.12 eV per atom below measured enthalpies on average without the coupling, and 0.03 below with it.", "The hull is built from a list of measured and predicted phases of these elements, in the same method. Most of those were relaxed by a learned potential and then loosely by DFT, which in a few left the potential's cell as it was.", "In our tests the cohesive energies of 22 transition metals missed by 0.4 eV per atom on average, and a compound carries its elements' errors in proportion.", "Without spin–orbit coupling, which lowers free atoms of Tl, Pb, Bi and Po, the cohesive energy is too high.", "A label such as Ag1 counts that element's sites, in the structure's order.", "Our list of phases has no other structure of this formula, so none was compared.", "r²SCAN puts Cu's and Ag's filled d levels too high, so such a compound's gap is typically 0.6 to 1.1 eV too narrow, and can close.", "With spin–orbit coupling a gap in r²SCAN is usually too narrow, so it needn't be nearer the real one than the gap without."], "structure": {"cell": {"a": 17.015, "b": 4.011, "c": 7.764, "beta": 100.13}, "sites": [["Ag", "2a", 0, 0, 0], ["Ag", "4i", 0.3302, 0, 0.6794], ["Y", "4i", 0.3328, 0, 0.1698], ["Bi", "2c", 0, 0, 0.5], ["S", "4i", 0.1672, 0, 0.5866], ["S", "4i", 0.1691, 0, 0.0744], ["S", "4i", 0.4981, 0, 0.2437]], "relaxed_in": "r²SCAN", "before_relaxation": {"source": "a calculated one from the Alexandria database", "space_group": "C2/m", "cell": {"a": 17.232, "b": 4.025, "c": 7.729, "beta": 99.97}, "sites": [["Ag", "2a", 0, 0, 0], ["Ag", "4i", 0.3273, 0, 0.6825], ["Y", "4i", 0.3326, 0, 0.1711], ["Bi", "2c", 0, 0, 0.5], ["S", "4i", 0.1659, 0, 0.5824], ["S", "4i", 0.1703, 0, 0.0752], ["S", "4i", 0.4966, 0, 0.2406]]}}, "values": {"formation_energy_eV_per_atom": -1.122, "energy_above_hull_meV_per_atom": 29, "cohesive_energy_eV_per_atom": 4.19, "band_gap_eV": 1.52, "gap_is_direct": false, "least_direct_gap_eV": 1.85, "density_g_per_cm3": 5.75, "volume_Å3_per_atom": 21.73, "magnetic_order": "none", "formation_energy_with_spin_orbit_eV_per_atom": -1.093, "band_gap_with_spin_orbit_eV": 1.18, "least_direct_gap_with_spin_orbit_eV": 1.5, "dimensions_of_bonding": 3, "is_polar": false, "nearest_neighbours_Å": {"Ag–S": 2.74, "Y–S": 2.75, "Bi–S": 2.81}, "neighbours": {"Ag1": "6 S (4 at 2.76 and 2 at 2.83 Å) [AgS₆ octahedron, angles 87 to 93°]", "Ag2": "6 S (1 at 2.74, 2 at 2.77 and 3 at 2.88 Å) [AgS₆ octahedron, angles 87 to 94°]", "Y": "6 S (1 at 2.75, 4 at 2.76 and 1 at 2.77 Å) [YS₆ octahedron, angles 86 to 94°]", "Bi": "6 S (2 at 2.81 and 4 at 2.82 Å) [BiS₆ octahedron, angles 87 to 93°]", "S1": "3 Ag (1 at 2.74 and 2 at 2.88 Å), 2 Y at 2.76 Å and 1 Bi at 2.81 Å", "S2": "3 Y (1 at 2.75 and 2 at 2.76 Å) and 3 Ag (2 at 2.77 and 1 at 2.83 Å)", "S3": "3 Ag (2 at 2.76 and 1 at 2.88 Å), 1 Y at 2.77 Å and 2 Bi at 2.82 Å"}, "shortest_distances_of_other_pairs_Å": {"Ag–Y": 3.77, "Ag–Bi": 3.88}, "lowest_mixture_of_other_formulas": [{"formula": "YAgS2", "space_group": "Pnma", "share_of_atoms": 0.667, "formation_energy_eV_per_atom": -1.566, "structure_is_by_analogy": true}, {"formula": "AgBiS2", "space_group": "P3_121", "share_of_atoms": 0.333, "formation_energy_eV_per_atom": -0.32, "structure_is_from": "our own calculations"}], "energy_above_that_mixture_meV_per_atom": 29}, "notes_on_the_results": {"notes": ["Through its 6 S, Ag1 shares edges with 6 Ag, 4 Y and 2 Bi, and corners with 2 Y and 4 Bi. Through its 6 S, Ag2 shares edges with 6 Ag, 4 Y and 2 Bi, and corners with 5 Y and 1 Bi. Through its 6 S, Y shares edges with 6 Ag, 4 Y and 2 Bi, and corners with 6 Ag. Through its 6 S, Bi shares edges with 6 Ag, 4 Y and 2 Bi, and corners with 6 Ag.", "The formation energy is relative to fcc Ag, hcp Y (ferromagnetic in r²SCAN, unlike the real metal; the moments lower that metal by about 40 meV per Y atom), rhombohedral Bi and orthorhombic S₈.", "No moments survive from a start with parallel spins.", "The band gap is indirect, from a point near k = (0.93, 0.2, −0.49) to the zone-boundary point k = (0, 0, 0.5). The least direct gap lies at a point near k = (0.86, 0, −0.55). Here k is in the reciprocal axes of the conventional cell."]}, "run_times": {"relaxation_and_ground_state": ["The learned potential PET-MAD, first guess at the structure, which DFT may not use (12 atoms): 19 s on 4 vCPUs (AMD EPYC).", "r²SCAN single point, 3 runs (12 atoms): from 8 s (25 k-points) to 22 s (162 k-points) on 4 vCPUs (AMD EPYC), summing to 43 s.", "r²SCAN relaxation (12 atoms, 36 k-points, 5 steps): 19 s on 4 vCPUs (AMD EPYC).", "r²SCAN single point with band energies (12 atoms, 36 k-points, bands at 86 k-points): 14 s on 16 vCPUs (AMD EPYC).", "r²SCAN single point with band energies, 2 runs (12 atoms, 36 k-points): 18 s (bands at 48 k-points) and 21 s (bands at 61 k-points) on 4 vCPUs (AMD EPYC).", "r²SCAN+SOC single point with band energies, 2 runs (12 atoms, 25 k-points): 12 s (bands at 13 k-points) and 17 s (with a search for the band edges over many further k-points) on 16 vCPUs (AMD EPYC).", "Together these used 19 vCPU-minutes."]}}